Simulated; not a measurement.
{"formula": "AgPN2", "space_group": "I-42d", "property": "large polarons", "method": {"name": "r²SCAN, by Fröhlich's model and Feynman's solution of it, from the band masses, the Born charges and the vibrations at Γ", "program": "dft", "known_error": "In our tests on six simple semiconductors and halides, the electrons' coupling lay within 20% of the value that follows from measurements in five (listed by Devreese, arXiv:cond-mat/0004497) and was half of it in CuCl (whose measured phonon we took from memory), and holes, edges of d or f bands and compounds of Pb, Bi or Po weren't tested."}, "notes": ["Masses are in electron masses, at the polar phonons' energy from each band edge, and α is the Fröhlich coupling. The model leaves out short-range forces, which can trap a carrier whatever its α.", "Here k is in the reciprocal vectors of the cell that is given.", "The remaining notes are on the crystal's structure and ground state.", "The gap in r²SCAN is typically 20 to 30% too narrow, by our tests."], "structure": {"cell": {"a": 4.868, "c": 7.447}, "sites": [["Ag", "4a", 0, 0, 0], ["P", "4b", 0, 0, 0.5], ["N", "8d", 0.3785, 0.25, 0.125]], "relaxed_in": "r²SCAN", "starting_structure": "a calculated one from the Alexandria database"}, "values": {"electron_frohlich_coupling": 0.848, "electron_polaron_binding_meV": 72, "electron_polaron_mass_m_e": 0.57, "hole_frohlich_coupling": 1.48, "hole_polaron_binding_meV": 127, "hole_polaron_mass_m_e": 2.2, "mean_longitudinal_polar_phonon_meV": 84}, "ground_state": {"method": "r²SCAN", "program": "dft", "energy_above_hull_meV_per_atom": 114, "magnetic_order": "none"}, "notes_on_the_results": {"notes": ["ε∞ is 5.52 and ε₀ is 11.2, and 1/ε∞ − 1/ε₀, as a mean over directions, is 0.0917. The longitudinal polar modes that screen most lie between 22 and 140 meV. One mean stands for them only roughly.", "Electrons, at Γ: the conductivity mass is 0.49, and α uses ⟨√m⟩² = 0.48. Summed over the polar modes, α is 0.85, and with a mean phonon of 84 meV the length √(ħ/2mω) is 9.7 Å. The polaron is bound by 72.3 meV, and its mass is 0.57.", "Holes, at a point near k = (0.37, 0.37, 0): the conductivity mass is 1.7, and α uses ⟨√m⟩² = 1.5. Summed over the polar modes, α is 1.48, and with a mean phonon of 84 meV the length √(ħ/2mω) is 5.6 Å. That is only a few atomic spacings, so the model's values are rough. The polaron is bound by 127 meV, and its mass is 2.2. Another valley at the zone-boundary point k = (0.5, 0, 0.5), 0.09 eV further from the gap, is left out.", "Each band within 0.12 eV of an edge is calculated out to 0.4 Å⁻¹ from it, and interpolated smoothly between the calculated directions. The conductivity mass is from the carriers' mean squared speed in those bands, by Boltzmann's weights. Their kT is set to two fifths of the phonons' energy, so that a parabolic band's current would be carried at that energy.", "For the coupling and the range of masses, a band is taken as a parabola in each direction, which understates α and the polaron's mass where it flattens further out. Where it doesn't reach the phonons' energy, the parabola is fitted where it comes nearest to that, and is rough. In the coupling, a split-off band counts by its Boltzmann factor at 300 K, or is left out if it's over 0.04 eV away and flat in some direction. A polaron's mass is the conductivity mass times the factor that Feynman's whole solution gives for the ellipsoid that best fits its band."]}, "run_times": {"this_property": ["r²SCAN DFPT Γ-point phonons, permittivity and Born charges with their ground state (8 atoms, 5×5×5 k-mesh, further k-points of its own for the field's response): 36 s on 4 vCPUs (AMD EPYC).", "r²SCAN single point with band energies, 5 runs (8 atoms, 5×5×5 k-mesh): from 4 s (bands at 6 k-points) to 7 s (bands at 91 k-points) on 4 vCPUs (AMD EPYC), summing to 27 s.", "Together these used 4.2 vCPU-minutes."]}}